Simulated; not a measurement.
{"formula": "HoCoO3", "space_group": "Pnma", "property": "band gap", "method": {"name": "HSE06, without phonons or spin–orbit coupling", "program": "our DFT code", "known_error": "In our tests on eight compounds of Cr, Fe, Co or Ni without moments, HSE06's gap was always wider than the measured one, by 0.5 to 2.3 eV, about as much as it lay above plain r²SCAN's."}, "notes": ["If this gap lies between the filled and the empty d levels of Co, HSE06 may overstate it, since in pyrite it sets such levels over 1 eV farther apart than GW does (Zhang and Jiang, 2021, Front. Chem. 9, 747972).", "HSE06's band edges were sought on its k-mesh, at points where the ground state's bands lie at or near their edges, and where its own levels pointed to a narrower gap. So a place that symmetry doesn't fix is usually taken from those bands, and is only rough.", "Real 4f levels can lie within the gap, and absorb light below it.", "Coordinates of k are in the reciprocal axes of the conventional cell.", "The remaining notes are on the crystal's structure and ground state.", "Ho is calculated as trivalent, with its 4f electrons held in the core, so their moment and levels are left out. Its PAW file is pslibrary's, regenerated with an added f projector that was set by agreement with VASP."], "caution": "The crystal's structure or ground state is in some doubt; see the notes after the results.", "structure": {"cell": {"a": 5.403, "b": 7.334, "c": 5.105}, "sites": [["Ho", "4c", 0.0714, 0.25, 0.4805], ["Co", "4a", 0, 0, 0], ["O", "4c", 0.4725, 0.25, 0.6], ["O", "8d", 0.1991, 0.5503, 0.6935]], "relaxed_in": "r²SCAN+U (U = 2.3 eV on Co)", "starting_structure": "a measured one from the Crystallography Open Database"}, "values": {"band_gap_eV": 3.18, "gap_type": "indirect, but nearly direct", "valence_top_at": "near k = (0, 0.2, 0.15)", "conduction_bottom_at": "Γ", "least_direct_gap_eV": 3.21, "least_direct_gap_at": "near k = (0, 0.19, 0)"}, "ground_state": {"method": "r²SCAN+U", "program": "our DFT code", "energy_above_hull_meV_per_atom": 0, "band_gap_eV": 1.94, "magnetic_order_without_4f_moments": "none"}, "notes_on_the_results": {"notes": ["At their nearest, the two edges' k-points lie 0.26 Å⁻¹ apart.", "The remaining notes are on the crystal's structure and ground state.", "Learned potentials relaxed some other structures of this formula and put them higher, and DFT didn't calculate them, so one may still be lower."]}, "run_times": {"this_property": ["Our DFT code, HSE06 single point with band energies (20 atoms, 54 k-points, bands at 10 k-points): 3.5 min on 16 vCPUs (AMD EPYC)."]}}